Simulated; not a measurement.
{"material": "amorphous SiO₂/largely crystalline HfO₂ with an oxide layer of 75% Ti and 25% W", "family": "dipole layers between amorphous silica and largely crystalline hafnia", "design": {"dopant": "W", "codopant": "Ti", "share": 75}, "added_cations_1e14_per_cm2": {"Ti": 5.44, "W": 1.81}, "method": "Learned potentials made this structure. NEP89 quenched the two films, and PET-MAD relaxed them, and then, with every mass set to 25 u, melted the middle of the stack at 5000 K, held it at 3200 K for 4.5 ps, cooled it to 1400 K in 9 ps and then to 100 K, and relaxed it. r²SCAN at 500 eV (PAW, Γ point, dipole correction) then relaxed it for up to 12 steps, towards 0.12 eV/Å. Atoms tagged 0 stayed where the potentials put them, and those tagged 2 moved as one body. The undoped stacks' and crystalline oxides' values were calculated beforehand in the DFT code, with the same PAW files. A threshold shift is the vacuum step of a blank, which is the same stack with a layer of HfO₂, less this stack's.", "check_against_measurements": "This method missed its check: for six elements, differences between mean shifts were 0.32 V off, where 0.25 was allowed and predicting no change gives 0.44. That supports a large change's direction, and not its size. The other quantities are unchecked. Measured with Ti alone, in other stacks: about +0.25 V for 1 nm of its oxide (Maeng et al., Applied Physics Letters 96, 082905, 2010). No measured shift was compared for W.", "limits": "There is no silicon channel, gate metal or fixed charge, and the layer was put at the interface by hand. The potentials have no explicit long-range electrostatics. PET-MAD's energies favour large dipoles more than r²SCAN's do, so it probably exaggerates differences between layers. The slab's free faces can set its gap. The melt's height is fixed by an assumed volume for each oxide, which the added thickness mostly repeats.", "note": "This is one small glass. Its step scatters from glass to glass by 0.6 to 1.2 V, depending on the layer, so only the mean of many is a prediction. A state's shares are as the DFT code divides it among the atoms, and another division would give other shares.", "zero_of_the_shifts": "The blank only adds HfO₂ to HfO₂, which should shift nothing, yet its vacuum step lies 0.26 ± 0.05 V from that of the stack with no layer, for an unknown cause. So the zero of these shifts is unsure by about that much, and those from the blank were mostly more negative than the measured ones. This layer's mean shift is negative from the blank and positive from the stack with no layer, so the calculation doesn't show which way it moves a threshold.", "threshold_shift_of_all_cells_V": {"mean": -0.244, "standard_error": 0.078, "cells": 125, "mean_from_the_stack_with_no_layer": 0.011}, "left_out_of_the_mean_because": "the gap was under 0.2 eV", "r2SCAN": {"vacuum_step_hafnia_less_silica_eV": -2.922, "slab_gap_eV": 0.131, "highest_filled_state_shares": {"O": 0.94, "Si": 0.06, "Hf": 0.0, "Ti": 0.0, "W": 0.0}, "lowest_empty_state_shares": {"O": 0.2, "Si": 0.0, "Hf": 0.01, "Ti": 0.72, "W": 0.07}, "threshold_shift_V": 1.06, "largest_force_left_eV_per_angstrom": 0.071, "dopants": {"Ti": {"effective_coordination_number": 4.81, "oxygen_bond_angstrom": 1.918, "share_of_its_oxygens_on_Si": 0.15, "share_of_its_oxygens_on_Hf": 0.81}, "W": {"effective_coordination_number": 5.0, "oxygen_bond_angstrom": 1.853, "share_of_its_oxygens_on_Si": 0.6, "share_of_its_oxygens_on_Hf": 0.2}}, "Si_O_Si_bridges": 41, "oxygens_on_one_Si": 14, "O_O_bonds": 0}, "structure_from_the_learned_potentials": {"cell_angstrom": [10.5, 10.5, 29.0], "elements": "O O O O Si O Si O O O O O Si O O Si Si Si O Si Si O O O Si O Si O O Si O O O Si O O O O O Si Si O O Si O O O O O Si Si O O O O O O Si Si O Si O O O Si Si O O Si O O Si O Hf Hf O O O O O O O O O O O O Hf O O Hf Hf O O O Hf Hf O O Hf O Hf Hf O Hf Hf Hf Hf O O Hf O Hf O O O O O O O O O O Hf O O O O Hf Hf Hf Hf O O O O Hf O Hf O O Hf O O O Ti O O O O Ti Ti O Ti O O O O O Ti O Ti W O O O O O O W", "tags": "01001111001000010100011011110001001000001110110010001011111100011010110121211222221112211222122211121112112111222212111121112122211212222221211111111111111111111111111111", "positions_angstrom": [[7.958, 3.794, 7.458], [6.068, 8.384, 9.782], [5.118, 6.359, 5.158], [9.864, 5.05, 5.907], [2.896, 9.682, 9.369], [0.767, 2.812, 9.534], [2.919, 4.696, 10.878], [6.49, 1.35, 11.586], [9.252, 0.925, 7.609], [0.346, 1.408, 5.476], [4.397, 4.873, 11.479], [6.62, 9.999, 7.472], [1.799, 3.466, 8.42], [5.679, 4.941, 7.246], [5.818, 0.955, 5.299], [10.139, 4.878, 14.828], [1.825, 1.175, 6.154], [7.123, 0.092, 12.4], [1.164, 7.209, 6.364], [4.845, 2.131, 5.849], [5.746, 4.946, 5.614], [6.492, 3.223, 9.505], [6.199, 4.656, 13.414], [1.703, 10.051, 6.159], [0.858, 1.318, 10.138], [2.161, 6.118, 10.843], [6.966, 7.784, 10.964], [6.104, 6.805, 11.928], [5.318, 7.782, 7.487], [0.31, 5.913, 6.939], [3.46, 8.271, 5.813], [0.977, 1.412, 11.782], [8.858, 8.914, 8.638], [5.643, 9.071, 8.421], [2.754, 8.706, 10.663], [2.117, 8.838, 8.238], [7.311, 4.863, 5.149], [4.976, 3.59, 5.097], [1.847, 2.175, 7.442], [2.095, 8.552, 6.639], [9.44, 7.524, 9.264], [8.525, 5.2, 14.93], [7.644, 0.716, 9.553], [9.296, 1.217, 5.98], [4.081, 6.218, 13.757], [3.008, 3.998, 9.396], [4.357, 10.012, 8.739], [9.771, 6.56, 7.964], [8.248, 7.022, 10.281], [6.4, 3.652, 7.93], [5.002, 7.804, 5.887], [8.697, 2.614, 5.403], [0.26, 7.735, 10.189], [8.28, 0.032, 5.43], [10.219, 0.239, 9.865], [6.241, 10.426, 13.744], [1.31, 7.947, 12.668], [8.931, 0.034, 8.9], [7.398, 2.133, 10.405], [10.4, 3.931, 13.499], [6.719, 10.214, 5.834], [3.318, 1.574, 5.576], [5.481, 2.404, 7.359], [7.695, 8.26, 16.851], [9.488, 0.29, 14.141], [8.514, 4.124, 5.961], [2.265, 0.625, 9.709], [6.064, 8.851, 5.21], [5.163, 5.693, 12.654], [8.673, 0.47, 12.798], [1.253, 4.799, 7.671], [1.604, 7.624, 11.096], [6.305, 2.454, 22.079], [6.058, 7.761, 18.133], [7.77, 2.451, 23.472], [9.873, 7.777, 19.926], [7.816, 3.958, 19.59], [1.052, 5.954, 22.082], [1.052, 9.458, 22.079], [1.055, 2.457, 22.089], [9.028, 9.467, 21.881], [3.816, 7.708, 23.838], [4.64, 9.746, 18.2], [6.732, 0.547, 17.178], [8.51, 0.272, 15.454], [6.622, 4.199, 23.901], [3.779, 9.468, 21.882], [8.871, 9.696, 19.775], [4.379, 0.456, 15.784], [3.814, 4.206, 23.848], [5.192, 7.702, 22.372], [7.775, 5.951, 23.47], [5.701, 5.633, 15.689], [1.377, 7.707, 23.891], [9.03, 2.455, 21.889], [5.186, 0.704, 22.371], [6.368, 1.071, 15.319], [4.955, 5.78, 18.184], [4.875, 7.731, 20.05], [10.436, 0.707, 22.374], [2.452, 0.777, 19.699], [3.81, 6.24, 15.758], [3.44, 9.394, 19.799], [6.628, 7.702, 23.897], [1.202, 0.775, 18.102], [1.475, 4.245, 17.63], [7.775, 9.456, 23.468], [9.27, 2.492, 19.774], [10.265, 0.683, 20.25], [2.986, 4.286, 16.122], [2.524, 5.954, 23.468], [6.302, 9.453, 22.082], [2.523, 2.455, 23.476], [9.062, 4.206, 23.845], [7.788, 1.052, 19.683], [1.371, 0.704, 23.9], [2.07, 3.748, 11.941], [4.963, 4.288, 20.262], [10.211, 4.185, 20.365], [2.501, 4.217, 19.517], [9.062, 0.703, 23.846], [0.072, 7.942, 16.509], [0.467, 6.216, 14.513], [3.589, 5.959, 19.702], [6.619, 0.704, 23.897], [4.649, 7.927, 16.603], [3.813, 0.707, 23.844], [1.374, 4.208, 23.903], [10.44, 7.707, 22.369], [3.734, 2.5, 19.706], [0.91, 7.512, 18.323], [10.438, 4.204, 22.377], [2.022, 0.457, 16.312], [9.029, 5.957, 21.885], [9.067, 7.708, 23.838], [3.782, 5.952, 21.885], [2.524, 9.459, 23.466], [3.78, 2.459, 21.89], [5.187, 4.2, 22.376], [2.285, 7.579, 19.961], [6.303, 5.95, 22.086], [9.01, 5.752, 19.741], [2.561, 8.155, 15.338], [2.538, 2.408, 14.203], [5.126, 2.815, 15.464], [3.44, 2.334, 15.895], [2.371, 6.226, 17.683], [5.418, 2.497, 18.568], [9.857, 9.983, 17.976], [4.885, 0.662, 20.301], [9.132, 9.142, 16.392], [6.184, 0.582, 18.827], [0.204, 4.109, 16.087], [0.952, 7.946, 14.456], [10.443, 5.697, 18.34], [7.04, 4.003, 17.006], [7.49, 2.661, 14.693], [0.153, 1.401, 14.187], [0.126, 2.508, 18.258], [6.246, 4.346, 18.629], [7.364, 9.106, 11.789], [3.436, 9.56, 16.524], [6.9, 4.332, 15.132], [8.724, 2.775, 10.952], [7.301, 6.291, 18.86], [7.011, 9.234, 19.25], [10.083, 9.277, 14.457], [2.704, 2.402, 17.729], [2.129, 9.248, 18.101], [1.14, 2.632, 13.119]]}, "structure_after_r2SCAN": {"cell_angstrom": [10.5, 10.5, 29.0], "elements": "O O O O Si O Si O O O O O Si O O Si Si Si O Si Si O O O Si O Si O O Si O O O Si O O O O O Si Si O O Si O O O O O Si Si O O O O O O Si Si O Si O O O Si Si O O Si O O Si O Hf Hf O O O O O O O O O O O O Hf O O Hf Hf O O O Hf Hf O O Hf O Hf Hf O Hf Hf Hf Hf O O Hf O Hf O O O O O O O O O O Hf O O O O Hf Hf Hf Hf O O O O Hf O Hf O O Hf O O O Ti O O O O Ti Ti O Ti O O O O O Ti O Ti W O O O O O O W", "tags": "01001111001000010100011011110001001000001110110010001011111100011010110121211222221112211222122211121112112111222212111121112122211212222221211111111111111111111111111111", "positions_angstrom": [[7.958, 3.794, 7.458], [6.084, 8.412, 9.789], [5.118, 6.359, 5.158], [9.864, 5.05, 5.907], [2.891, 9.714, 9.348], [0.798, 2.843, 9.553], [3.023, 4.758, 10.784], [6.627, 1.434, 11.624], [9.252, 0.925, 7.609], [0.346, 1.408, 5.476], [4.497, 4.964, 11.396], [6.62, 9.999, 7.472], [1.799, 3.466, 8.42], [5.679, 4.941, 7.246], [5.818, 0.955, 5.299], [10.317, 5.004, 14.794], [1.825, 1.175, 6.154], [7.29, 0.154, 12.354], [1.164, 7.209, 6.364], [4.845, 2.131, 5.849], [5.746, 4.946, 5.614], [6.522, 3.241, 9.506], [6.319, 4.729, 13.329], [1.703, 10.051, 6.159], [0.843, 1.345, 10.144], [2.235, 6.16, 10.782], [7.035, 7.848, 10.942], [6.178, 6.914, 11.949], [5.318, 7.782, 7.487], [0.31, 5.913, 6.939], [3.46, 8.271, 5.813], [1.06, 1.46, 11.788], [8.858, 8.914, 8.638], [5.643, 9.071, 8.421], [2.785, 8.747, 10.65], [2.117, 8.838, 8.238], [7.311, 4.863, 5.149], [4.976, 3.59, 5.097], [1.847, 2.175, 7.442], [2.095, 8.552, 6.639], [9.46, 7.529, 9.254], [8.699, 5.342, 14.842], [7.647, 0.726, 9.555], [9.296, 1.217, 5.98], [4.178, 6.268, 13.707], [3.059, 4.021, 9.332], [4.357, 10.012, 8.739], [9.771, 6.56, 7.964], [8.281, 7.029, 10.279], [6.4, 3.652, 7.93], [5.002, 7.804, 5.887], [8.697, 2.614, 5.403], [0.285, 7.746, 10.179], [8.28, 0.032, 5.43], [10.225, 0.242, 9.878], [6.465, 10.476, 13.743], [1.395, 7.969, 12.627], [8.933, 0.042, 8.905], [7.508, 2.194, 10.382], [10.609, 4.096, 13.457], [6.719, 10.214, 5.834], [3.318, 1.574, 5.576], [5.481, 2.404, 7.359], [7.93, 8.429, 16.815], [9.669, 0.422, 14.083], [8.514, 4.124, 5.961], [2.246, 0.646, 9.686], [6.064, 8.851, 5.21], [5.251, 5.763, 12.59], [8.855, 0.499, 12.739], [1.253, 4.799, 7.671], [1.65, 7.648, 11.038], [6.533, 2.656, 22.013], [6.298, 7.948, 18.067], [7.998, 2.653, 23.406], [10.118, 7.977, 19.865], [8.082, 4.15, 19.487], [1.28, 6.156, 22.017], [1.28, 9.66, 22.013], [1.283, 2.659, 22.023], [9.256, 9.669, 21.816], [4.044, 7.91, 23.772], [4.88, 9.936, 18.132], [6.93, 0.756, 17.106], [8.69, 0.396, 15.396], [6.85, 4.401, 23.835], [4.007, 9.67, 21.817], [9.104, 9.896, 19.702], [4.584, 0.598, 15.697], [4.042, 4.408, 23.783], [5.42, 7.904, 22.307], [8.003, 6.153, 23.405], [5.899, 5.8, 15.585], [1.605, 7.909, 23.825], [9.258, 2.657, 21.824], [5.414, 0.906, 22.305], [6.562, 1.21, 15.23], [5.192, 5.954, 18.106], [5.12, 7.916, 19.983], [10.664, 0.909, 22.308], [2.692, 0.953, 19.644], [4.012, 6.389, 15.702], [3.687, 9.582, 19.728], [6.856, 7.904, 23.831], [1.444, 0.954, 18.042], [1.682, 4.412, 17.563], [8.003, 9.658, 23.402], [9.514, 2.689, 19.711], [10.501, 0.875, 20.197], [3.168, 4.449, 16.064], [2.752, 6.156, 23.402], [6.53, 9.655, 22.017], [2.751, 2.657, 23.411], [9.29, 4.408, 23.779], [8.042, 1.246, 19.591], [1.598, 0.906, 23.834], [2.209, 3.803, 11.862], [5.197, 4.492, 20.204], [10.451, 4.383, 20.307], [2.735, 4.403, 19.459], [9.29, 0.905, 23.78], [0.302, 8.136, 16.494], [0.661, 6.355, 14.598], [3.827, 6.137, 19.626], [6.847, 0.906, 23.831], [4.865, 8.086, 16.561], [4.04, 0.909, 23.779], [1.602, 4.41, 23.837], [10.668, 7.909, 22.304], [3.957, 2.692, 19.63], [1.16, 7.689, 18.274], [10.666, 4.406, 22.311], [2.25, 0.641, 16.259], [9.257, 6.159, 21.82], [9.294, 7.91, 23.773], [4.01, 6.154, 21.819], [2.751, 9.661, 23.401], [4.007, 2.661, 21.825], [5.415, 4.402, 22.31], [2.53, 7.771, 19.914], [6.531, 6.152, 22.02], [9.245, 5.944, 19.67], [2.785, 8.322, 15.267], [2.703, 2.515, 14.138], [5.306, 2.964, 15.383], [3.618, 2.486, 15.807], [2.608, 6.398, 17.641], [5.647, 2.683, 18.534], [10.082, 10.189, 17.917], [5.125, 0.847, 20.241], [9.364, 9.316, 16.345], [6.42, 0.774, 18.761], [0.355, 4.233, 16.071], [1.154, 8.074, 14.406], [10.68, 5.883, 18.286], [7.211, 4.178, 16.921], [7.688, 2.802, 14.634], [0.271, 1.583, 14.194], [0.381, 2.692, 18.226], [6.492, 4.54, 18.54], [7.492, 9.172, 11.729], [3.658, 9.709, 16.446], [7.07, 4.471, 15.019], [8.866, 2.77, 10.859], [7.524, 6.471, 18.807], [7.24, 9.432, 19.202], [10.329, 9.444, 14.436], [2.933, 2.575, 17.677], [2.37, 9.426, 18.038], [1.284, 2.738, 13.058]]}, "run_times": ["melt and quench of 2 cells with the learned potential PET-MAD, 64 runs (170 atoms): 3,708 to 6,446 s each on 4 vCPUs (AMD EPYC).", "r²SCAN relaxation, 128 runs (170 atoms): 111 to 1,023 s each on 16 vCPUs (AMD EPYC, Intel Xeon).", "HSE06 single point, 4 runs (170 atoms): 633 to 946 s each on 16 vCPUs (AMD EPYC, Intel Xeon)."]}